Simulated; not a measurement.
{"formula": "BaMg2As2", "space_group": "P-3m1", "property": "point defect", "of": {"defect": "interstitial H"}, "method": {"name": "r²SCAN+rVV10 supercell at one k-point, searched from several starting structures in PBEsol, corrected for its size, and set against HSE06's band edges", "program": "VASP 6.6.1, with our DFT code for the band edges and the permittivity, and pydefect 0.10.1 for the correction", "known_error": "Hydrogen's levels were 0.07 eV from measured ones on average in eight semiconductors; formation energies were 0.5 eV off for Schottky and Frenkel pairs, nearly all in halides, and a like calculation of neutral oxygen vacancies was 0.8 eV off."}, "notes": ["Charges from +1 to −1 were calculated, in a supercell of 50 atoms whose images lie 10.9 Å apart. There, at one mean-value k-point, away from Γ, VASP relaxed ten defect structures with PBEsol, and then, with r²SCAN+rVV10, the best at each charge that the defect held. A relaxation stops, often at its first step in the second functional, once it is predicted to gain under 4 meV more in the first or 8 meV in the second, and that gain is counted. One that runs out of steps may have up to 50 meV left. The size correction (after Kumagai and Oba) uses a static permittivity of 13.5 to 15.6 by axis.", "H₂ is taken as no richer than at 1000 K and 1 bar, and all else is at 0 K.", "Only its likeliest places were calculated, so a lower one may have been missed. Only the nearest neighbours are listed, so longer bonds may be left out.", "The remaining notes are on the crystal's structure and ground state.", "The gap in r²SCAN+rVV10 is typically 20 to 30% too narrow, by our tests."], "caution": "Some of these results are doubtful; see the notes after them.", "structure": {"cell": {"a": 4.47, "c": 7.724}, "sites": [["Ba", "1a", 0, 0, 0], ["Mg", "2d", "1/3", "2/3", 0.3772], ["As", "2d", "1/3", "2/3", 0.7265]], "relaxed_in": "r²SCAN+rVV10", "starting_structure": "a calculated one from the Materials Project"}, "values": {"host_band_gap_eV": 1.67, "stable_charges": [1, -1], "transition_levels": [{"charges": "+1/-1", "above_valence_band_eV": 0.73, "below_conduction_band_eV": 0.94}], "formation_energy_with_fermi_level_at_valence_band_top_eV": {"+1": 0.73, "-1": 2.19}, "formation_energy_with_fermi_level_in_mid_gap_eV": 1.36, "growth_for_these_energies": {"favours_the_defect": "most", "chemical_potentials_from_elements_at_0_K_eV": {"H": -0.71}, "in_equilibrium_with": ["H₂ gas at 1000 K and 1 bar"]}}, "ground_state": {"method": "r²SCAN+rVV10", "program": "our DFT code", "energy_above_hull_meV_per_atom": 0, "magnetic_order": "none"}, "notes_on_the_results": {"notes": ["Aligned by the mean electrostatic potential, HSE06's valence-band top lies 0.21 eV below r²SCAN+rVV10's, and its conduction-band bottom 0.11 eV above r²SCAN+rVV10's, whose gap is 1.35 eV with the supercell's settings. Unless it is said below, a deep level stays put while those edges move, so its depth changes by that edge's shift.", "The level (+1/−1) takes more than one electron at once (negative U), and there the charge 0 lies 0.44 eV higher with its hole self-trapped (and its self-interaction taken out).", "At a charge of +1, it has 1 As at 1.57 Å. At a charge of −1, it has 1 Mg at 1.90 Å and 3 Ba at 2.53 Å.", "The following capture's numbers are only for information, and aren't settled, since one of its two states is never stable. At a charge of 0 the defect can capture an electron from the conduction-band bottom, which frees 1.38 eV. The atoms then move, by 2.7 amu^½ Å in mass-weighted distance, and give 0.43 eV to phonons, so the emission peaks at 0.96 eV. Of that relaxation, 0.10 eV is the correction for the cell's size, mostly for the ions' polarisation beyond it. The motion and its forces are only those within the cell. By the forces that set off that motion, the phonons' mean energy is 64 meV, and so the Huang–Rhys factor is 6.7. That makes the band 0.39 eV wide at half its height in the cold, and 0.42 eV at 300 K. The two states' parabolas cross 0.54 eV up, which is the classical barrier to capture without light. Any error in HSE06's gap passes into these energies. This capture is at the level (0/−1), 0.29 eV above the valence-band top and 1.38 eV below the conduction-band bottom. That isn't among the levels above, since the state at a charge of 0 misses being stable by 0.44 eV where it comes nearest. In that state the hole traps itself. 29% of its orbital is on one As, with 18% on one H nearby. The As's 4 bonds to Mg, of 2.63 to 2.75 Å, lengthen by between 0.04 and 0.07 Å, and its 3 bonds to Ba, of 3.27 to 3.35 Å, lengthen by 0.04 Å.", "Not every starting structure settled in the search for a distortion that traps a hole at a charge of −1, so a lower state at a charge of 0 may have been missed.", "These further numbers aren't settled. At a charge of 0 the search for a trapped hole found one that is bound by 0.29 eV, but its atoms hadn't come to rest. The distortion that traps the hole costs 0.33 eV, so that its light would peak at 1.06 eV.", "With the Fermi level at the valence-band top, the formation energy is 1.90 eV at a charge of 0. By these runs that charge is never stable."]}, "run_times": {"this_property": ["Our DFT code, r²SCAN single point, 2 runs (5 atoms): 5 s (75 k-points) and 10 s (375 k-points) on 4 vCPUs (AMD EPYC).", "Our DFT code, r²SCAN single point with band energies, 4 runs (5 atoms): from 6 s (75 k-points, bands at 12 k-points) to 11 s (75 k-points, bands at 68 k-points) on 4 vCPUs (AMD EPYC), summing to 33 s.", "Our DFT code, HSE06 single point with band energies (5 atoms, 144 k-points, bands at 1 k-point): 24 s on 16 vCPUs (AMD EPYC).", "Our DFT code, r²SCAN DFPT Γ-point phonons, permittivity and Born charges with their ground state (5 atoms, 144 k-points, 320-point k-mesh for the density and further k-points of its own for the field's response): 25 s on 16 vCPUs (AMD EPYC).", "pydefect, finite-size charge corrections, 17 runs: 2 to 3 s each on 4 vCPUs, summing to 40 s.", "Its runs, timed or not, include those on the perfect crystal, and any on an element, but not those behind its hull of competing phases."]}}